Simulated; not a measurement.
{"formula": "Cu2CoSiO5", "space_group": "C2/m", "property": "lattice thermal conductivity", "of": {"temperature_K": 300}, "method": {"name": "the phonons' Boltzmann equation with three-phonon, four-phonon and isotope scattering but none by spins, and wave-like tunnelling between branches, on forces from r²SCAN+U", "program": "The DFT code, phono3py 4.13 and FourPhonon 1.3, with our own scripts for the force constants", "known_error": "In our test of r²SCAN near 300 K on 44 crystals that are bonded in three dimensions, it lay typically 13% above single crystals' measured values and 50% above polycrystals', and one in ten was off by a factor of 2. None of those was a metal or a magnet, or held hydrogen."}, "notes": ["The crystal is taken as perfectly ordered, and any mixing of its elements on one kind of site, as in a solid solution, would usually lower the conductivity, and greatly if their masses differ widely.", "The conductivity is a mean over directions, for the perfect lattice as it is at 0 K, whether or not that survives to this temperature.", "The force constants were fitted to the forces in 40 randomly displaced supercells, with Born charges found by perturbation theory with PBEsol+U, on the crystal as relaxed in that, with a U of 3.32 eV on Co and 7 eV on Cu.", "The strongest bonds set the cubic forces' share, which says little of a loosely held atom.", "The carriers' medians are weighted by the heat that each mode carries, and that of the free path needn't be the product of the other two. These medians follow whichever modes still carry the heat, so more scattering can raise them.", "The carriers' speed along a direction is only its part that way, and the figures that name no direction are of the mean.", "Branches are counted from the lowest at each wavevector.", "The phonons' mesh has 350 wavevectors, and a listed mode's share of the heat is that of all its equivalent wavevectors together. The modes nearest Γ also stand for the longer waves that the mesh misses, so their shares, and those of the lowest frequencies, depend on the mesh. The four-phonon rates are sampled at random, so the lifetime and share of a mode that is scattered mostly that way can be far off.", "Tunnelling between branches is in the conductivity, and is left out of the shares of the heat and of the medians.", "The grains' walls are taken to scatter every phonon. The values by axis within one grain have the bulk crystal's tunnelling.", "An element's sites are numbered in the order in which the structure lists them.", "The heat capacity and the diffusivity too are the vibrations' alone.", "Wavevectors q are in the reciprocal axes of the conventional cell.", "The remaining notes are on the crystal's structure and ground state.", "r²SCAN binds monovalent Cu in oxides too weakly against divalent Cu and the metal, by about 0.1 eV for each Cu atom in our test against measurement. So it makes Cu₂O unstable against CuO and Cu, though the real one is stable.", "r²SCAN+U can choose the wrong magnetic order, or give one to a crystal that really has none."], "caution": "The crystal's structure or ground state is in some doubt; see the notes after the results.", "values": {"conductivity_W_per_m_K": 3.8, "conductivity_by_axis_W_per_m_K": {"a": 3.8, "b": 3.3, "c": 5.6}, "principal_conductivities_W_per_m_K": [2.3, 3.3, 5.8], "isotopically_pure_conductivity_W_per_m_K": 3.8, "conductivity_in_100_nm_grains_W_per_m_K": 2.5, "conductivity_by_axis_within_one_100_nm_grain_W_per_m_K": {"a": 2.5, "b": 2.1, "c": 3.6}, "frequency_below_which_heat_is_carried_in_100_nm_grains_cm-1": {"50%": 66, "90%": 252}, "percent_of_heat_by_the_lowest_three_branches_in_100_nm_grains": 70, "lattice_thermal_diffusivity_mm2_per_s": 1.4, "isochoric_heat_capacity_MJ_per_m3_K": 2.65, "heat_carriers": {"median_free_path_nm": 52, "median_speed_km_per_s": 3.4, "median_lifetime_ps": 13, "percent_of_heat_capacity_that_carries_half_the_heat": 0.27}, "heat_carriers_along_the_best_direction": {"median_speed_km_per_s": 3.3, "median_lifetime_ps": 13, "percent_of_heat_capacity_that_carries_half_the_heat": 0.17}, "heat_carriers_along_the_worst_direction": {"median_speed_km_per_s": 2.2, "median_lifetime_ps": 14, "percent_of_heat_capacity_that_carries_half_the_heat": 0.13}, "frequency_below_which_heat_is_carried_cm-1": {"50%": 50, "90%": 171}, "percent_of_heat_by_frequency_cm-1": {"0 to 50": 50, "50 to 100": 33, "100 to 150": 5, "150 to 200": 4, "200 to 250": 2, "250 to 300": 1, "over 300": 5}, "percent_of_heat_by_branch": {"1": 22, "2": 37, "3": 23, "4": 2, "5": 1, "6": 1, "7 to 54": 15}, "modes_that_carry_the_most_heat": [{"branch": 2, "at": "q = (0, 1/7, 0)", "equivalent_wavevectors": 2, "frequency_cm-1": 29, "speed_km_per_s": 3.7, "lifetime_ps": 86, "percent_of_heat": 7.1}, {"branch": 1, "at": "q = (1/5, 0, −1/5)", "equivalent_wavevectors": 2, "frequency_cm-1": 31, "speed_km_per_s": 3.5, "lifetime_ps": 63, "percent_of_heat": 5.1}, {"branch": 3, "at": "q = (1/5, 0, −1/5)", "equivalent_wavevectors": 2, "frequency_cm-1": 70, "speed_km_per_s": 7.3, "lifetime_ps": 13, "percent_of_heat": 4.6}, {"branch": 2, "at": "q = (1/5, 0, 0)", "equivalent_wavevectors": 2, "frequency_cm-1": 26, "speed_km_per_s": 3.6, "lifetime_ps": 52, "percent_of_heat": 4.0}, {"branch": 3, "at": "q = (0, 0, 1/5)", "equivalent_wavevectors": 2, "frequency_cm-1": 66, "speed_km_per_s": 6.7, "lifetime_ps": 13, "percent_of_heat": 3.9}, {"branch": 2, "at": "q = (1/5, 0, −1/5)", "equivalent_wavevectors": 2, "frequency_cm-1": 34, "speed_km_per_s": 3.7, "lifetime_ps": 43, "percent_of_heat": 3.9}, {"branch": 2, "at": "q = (1/5, 1/7, 0)", "equivalent_wavevectors": 4, "frequency_cm-1": 39, "speed_km_per_s": 3.5, "lifetime_ps": 29, "percent_of_heat": 3.8}, {"branch": 3, "at": "q = (1/5, 0, 0)", "equivalent_wavevectors": 2, "frequency_cm-1": 44, "speed_km_per_s": 5.7, "lifetime_ps": 18, "percent_of_heat": 3.6}], "heat_capacity_weighted_anharmonic_linewidth_percent_of_frequency": 4.0, "cubic_forces_at_classical_thermal_displacements_percent_of_harmonic": 16, "four_phonon_percent_of_heat_carrying_phonons_scattering": 15, "tunnelling_percent_of_conductivity": 12}, "structure": {"cell": {"a": 9.453, "b": 6.26, "c": 7.899, "beta": 118.43}, "sites": [["Cu", "4e", 0.25, 0.25, 0], ["Cu", "4i", 0.1109, 0, 0.199], ["Co", "4h", 0, 0.2647, 0.5], ["Si", "4i", 0.2724, 0, 0.651], ["O", "4i", 0.1082, 0, 0.4378], ["O", "4i", 0.1272, 0, 0.9681], ["O", "4i", 0.4346, 0, 0.6312], ["O", "8j", 0.2464, 0.218, 0.7482]], "relaxed_in": "r²SCAN+U (U = 2.3 eV on Co)", "starting_structure": "a calculated one from the Open Quantum Materials Database"}, "ground_state": {"method": "r²SCAN+U", "program": "dft", "energy_above_hull_meV_per_atom": 37, "magnetic_order": "antiferromagnetic"}, "notes_on_the_results": {"notes": ["The direction of the lowest principal value lies 12° from the normal to b and c.", "The forces are those of the antiferromagnetic state that was calculated, at 0 K. Its spins or orbitals then have less symmetry than the crystal, so the fit averages the force constants over their domains, and misses the harmonic forces by 0.9%. Heat that the spins carry is left out, and so is their scattering of phonons. That scattering would lower the lattice's part, above all where the spins are disordered. In our test at 300 K, MnF₂, MnO and MnTe, and NiO and Fe₂O₃ with a U, came out at 0.7 to 1.4 times their measured conductivities, but Cr₂O₃ at 3.4 times.", "The conductivity would be 17% higher without four-phonon scattering, and unchanged in the relaxation-time approximation.", "Our own correction for the longest sound waves, which phono3py's mesh samples poorly, gives 21% of the conductivity.", "Tunnelling isn't calculated again for the mean values without four-phonon scattering, with one isotope of each element and in grains, but is held at 0.47 W/(m K).", "By the fitted force constants, the lowest optical mode at Γ is 104 cm⁻¹, moving the atoms mostly along b, with 82% of its kinetic energy on Cu (82% on Cu2) and 17% on Co; and the lowest mode of the waves that double the cell, at the zone-boundary point q = (1, 0, 0), is 47 cm⁻¹, moving the atoms mostly along b, with 83% of its kinetic energy on Cu (54% on Cu2 and 30% on Cu1) and 13% on O.", "A separate calculation of its harmonic spectrum, by frozen waves, found no imaginary mode at its own wavevectors.", "The remaining notes are on the crystal's structure and ground state.", "In its magnetic order, a distortion shifts atoms by up to 0.04 Å, which is averaged out in the structure that is given.", "The crystal has moments on Cu, which has no U, and in our tests on such compounds the gap in r²SCAN+U was typically a third of HSE06's."]}, "run_times": {"this_property": ["Drawing of randomly displaced supercells: 3 s on 4 vCPUs (Intel Xeon).", "r²SCAN+U single point, 44 runs (spin-polarised): from 1.9 min (108 atoms, 6 k-points) to 7.8 min (108 atoms, 18 k-points) on 16 vCPUs (AMD EPYC), summing to 2.9 h.", "PBEsol+U single point, 3 runs (36 atoms, spin-polarised): from 14 s (24 k-points) to 36 s (112 k-points) on 16 vCPUs (AMD EPYC), summing to 69 s.", "PBEsol+U search for the lowest filling of the orbitals (36 atoms, 9 k-points, spin-polarised, light settings): 1.9 min on 4 vCPUs (AMD EPYC).", "PBEsol+U relaxation (36 atoms, 24 k-points, spin-polarised, 6 steps): 29 s on 16 vCPUs (AMD EPYC).", "PBEsol+U single point with band energies, 3 runs (36 atoms, 112 k-points, spin-polarised): from 34 s (bands at 15 k-points) to 74 s (bands at 104 k-points) on 16 vCPUs (AMD EPYC), summing to 2.8 min.", "PBEsol+U DFPT permittivity and Born charges with their ground state (36 atoms, 40 k-points, 96-point k-mesh for the field's response in a reduced basis, spin-polarised): 12 min on 32 vCPUs (AMD EPYC).", "phono3py and FourPhonon, phonon Boltzmann transport with three-phonon scattering and randomly sampled four-phonon processes, after a fit of force constants to given forces (18 atoms, 350 three-phonon q-points): 5.8 min on 16 vCPUs (AMD EPYC).", "Together these used 56 vCPU-hours."]}}